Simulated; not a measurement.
{"formula": "LuNi2B2C", "space_group": "I4/mmm", "property": "relaxed structure and ground state", "method": {"name": "optB88-vdW", "program": "VASP 6.6.1", "in_general": "The crystal is relaxed with density functional theory in VASP, a plane-wave PAW code, using optB88-vdW, a nonlocal van der Waals functional, with spin. DFT starts from a learned potential's guess (PET-MAD or PET-OMat) where that lies near the starting structure, and from the starting structure too where the guess goes far. A few collinear magnetic orders are tried wherever a moment survives, and the relaxation keeps the starting symmetry unless such an order lowers it. All this is at 0 K, for perfectly ordered crystals, without zero-point energy, spin–orbit coupling or a Hubbard U. VASP gives the energies, forces and stresses, and our own optimiser moves the atoms and the cell, with the stress corrected for the finite cutoff."}, "values": {"volume_Å3_per_atom": 10.59, "density_g_per_cm3": 8.52, "formation_energy_eV_per_atom": -0.533, "band_gap_eV": 0.0, "magnetic_order": "none"}, "structure": {"cell": {"a": 3.47, "c": 10.552}, "sites": [["Lu", "2a", 0, 0, 0], ["Ni", "4d", 0, 0.5, 0.25], ["B", "4e", 0, 0, 0.3592], ["C", "2b", 0, 0, 0.5]], "relaxed_in": "optB88-vdW", "starting_structure": "a calculated one from the Materials Project", "before_relaxation": {"space_group": "I4/mmm", "cell": {"a": 3.466, "c": 10.546}, "sites": [["Lu", "2a", 0, 0, 0], ["Ni", "4d", 0, 0.5, 0.25], ["B", "4e", 0, 0, 0.359], ["C", "2b", 0, 0, 0.5]]}}, "notes_on_the_results": {"notes": ["Relaxed LuNi₂B₂C: space group I4/mmm, 6 atoms in the primitive cell, 10.59 Å³ per atom, 8.52 g/cm³", "Neighbours: Lu has 4 C at 2.45 Å, 8 B at 2.87 Å, 8 Ni at 3.16 Å and 4 Lu at 3.47 Å. Ni has 4 B at 2.08 Å, 4 Ni at 2.45 Å and 4 Lu at 3.16 Å [NiB₄ tetrahedron]. B has 1 C at 1.49 Å, 4 Ni at 2.08 Å and 4 Lu at 2.87 Å. C has 2 B at 1.49 Å (180° apart) and 4 Lu at 2.45 Å.", "Formation energy: −0.533 eV per atom, from hcp Lu (space group P6_3/mmc), ferromagnetic fcc Ni (space group Fm-3m), α-rhombohedral B (space group R-3m) and graphite (space group P6_3/mmc).", "Magnetism: no moments. No lower state came from starting with parallel or opposed spins.", "Band gap (optB88-vdW): none, so it is a metal. The density of states at the Fermi level, averaged over about 0.1 eV, is 0.60 per eV per atom."]}, "run_times": {"this_calculation": ["VASP, optB88-vdW single point, 12 runs: from 24 s (6 atoms, 392 k-points, light settings) to 3.0 min (12 atoms, 200 k-points, spin-polarised, light settings) on 16 vCPUs, summing to 16 min.", "The learned potential PET-OMat, finite-difference Hessian to precondition DFT's relaxation, 2 runs (6 atoms): 5 to 7 s each on 4 vCPUs.", "VASP, optB88-vdW relaxation, 2 runs (6 atoms, 3 steps): 91 s (288 k-points) and 2.6 min (800 k-points) on 16 vCPUs (AMD EPYC).", "VASP, optB88-vdW single point with band energies (6 atoms, 800 k-points, bands at 172 k-points): 81 s on 16 vCPUs (Intel Xeon).", "Together these used 5.8 vCPU-hours."]}}